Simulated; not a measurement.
{"molecule": "Hf(OMe)4(thf)", "what": "How tetramethoxo(tetrahydrofuran)hafnium ionises, takes up an electron and breaks into ions, in the gas", "formula": "C8H20HfO5", "ligands": {"OMe": "methoxo", "thf": "tetrahydrofuran"}, "about": "Each species is calculated as one molecule in vacuum, in its lowest form found. Molecules are chosen to fill series, and some have never been made.", "series": ["The ions of Hf(thf)X4, in the gas", "The ions of Hf(OMe)4L (L neutral), in the gas", "Ions by the loss of X from Hf(thf)X4, in the gas", "Ions by the loss of OMe from Hf(OMe)4L (L neutral), in the gas", "Ions by the loss of thf from Hf(thf)X4, in the gas", "Ions by the loss of L from Hf(OMe)4L (L neutral), in the gas"], "method": {"program": "PySCF 2.15.1, with density fitting. Our own code converges most of its orbitals, by direct minimisation, moves the atoms, and does some of its sums in a faster order.", "structures": "Relaxed in ωB97X-D3(BJ) and def2-TZVP (def2-SVP on C and H past 12 atoms), with core potentials beyond Kr, and with diffuse s and p functions for an anion. Differences of its forces gave the harmonic vibrations. Hirshfeld's charges and spins rest on spherical, spin-restricted Hartree–Fock atoms in their ground configurations, with fractional fillings.", "search": "A neutral's shapes, conformers and spins were searched with the learned potential OrbMol-v2, and then with DFT. Each ion was relaxed in its likely spins, first in def2-SVP, from the neutral's structure, from forms that the potential proposed and, with up to 8 atoms, from stretched and bent ones. It's the lowest form that any start reached, even if its bonds changed. Other isomers weren't searched for, and may lie lower. For Hf(OMe)3(thf)⁻, a low form with other bonds that the search had passed over was then tried in ωB97M-V. Whatever its spin, such a further form is given only if, with the shared terms, it's over 0.05 eV below the first in ωB97M-V, and below it in another functional too.", "energies": "Differences of single points on those structures, with all electrons and scalar relativity (X2C), in x2c-TZVPPall with diffuse s, p and d functions (on H, x2c-TZVPall with a diffuse s). Each electronic state is the lowest found in ωB97X-D3(BJ), and the other methods start from it. Open shells are unrestricted, and so is a singlet where that was found to lower it. The main method is ωB97M-V, whose VV10 term is added after convergence, and B2GP-PLYP is a double hybrid. Each species has the spin that is lowest in ωB97M-V, unless all three other functionals put another lower. PBE0, and r²SCAN more so, tend to spread a hole or an extra electron too widely, which makes such ions too stable. An anion counts only if it holds its electron, in ωB97M-V and at its own structure, since the energy of one that doesn't depends on the basis.", "shared_terms": "Every method's value includes the same spin–orbit shift, from two-component X2C with Boettger's screening, in a split-valence basis, with 30% exact and 70% non-collinear Slater exchange, whose spin part is scaled where a transition metal's spin would otherwise change. In tests that scaling itself lowered a state by up to 0.14 eV (2% of an ionisation energy), and which states had it isn't recorded. The shift can also miss much of a degenerate level's lowering, which matters most in small radicals of heavy metals. Adiabatic values and thresholds are for 0 K, with the same unscaled zero-point energies. Vertical ones have none. An affinity is positive where the anion lies below the neutral.", "neutrals_whose_search_was_refined_in_PBE0-D3(BJ)_in_dft": ["Hf(OMe)4(thf)", "OCH3", "Hf(OMe)4", "THF"]}, "checks_against_measurements": ["On 24 measured vertical ionisation energies of transition metals' compounds (d⁰ and d¹⁰ halides and oxides, metallocenes and two carbonyls), ωB97M-V is off by a mean of 0.22 eV (2.3%), which passes the limit of 5% that was set beforehand, as do its trends. It had no case like this one, so this counts as unchecked.", "On 23 measured adiabatic ionisation energies of transition metals' compounds (small oxides, carbonyls, Cp compounds and three monofluorides), ωB97M-V is off by a mean of 0.22 eV (2.9%), which passes the limit of 5% that was set beforehand, as do its trends. It had no case like this one, so this counts as unchecked.", "On 16 measured thresholds of dissociative ionisation (of halomethanes, three hydrides and three carbonyls), ωB97M-V is off by a mean of 0.25 eV (2.1%), which passes the limit of 3% that was set beforehand, as do its trends. It had no case like this one, so this counts as unchecked.", "Vertical affinities and the other thresholds have no check of their own."], "check_of_the_search": "120 of these molecules, of up to 25 atoms, were drawn at random and calculated again from other starts, with twice the search. Of 63 main-group ones, 59 kept their ionisation energies and adiabatic affinity within 0.05 eV (about 0.5% of an ionisation energy), and in 1 a value changed by over 0.2 eV or only one search found the ion. Of 57 with a transition metal, 54 kept their ionisation energies and adiabatic affinity within 0.05 eV (about 0.5% of an ionisation energy), and in none a value changed by over 0.2 eV or only one search found the ion.", "check_in_a_second_code": "Psi4 1.11 repeated ωB97M-V's single points for 56 small molecules drawn at random, from its own first guess and with no search for the electronic state. Of 99 adiabatic ionisation energies and affinities, 88 agree within 0.02 eV (about 0.2% of an ionisation energy, or 1% of an affinity), and 9 differ by over 0.1 eV. In 8 of those Psi4's total energies are the higher, as they would be if it stopped in a higher state. The median difference is 0.3 meV. ", "ionisation": {"vertical_ionisation_energy": {"eV": {"ωB97M-V": 9.24, "PBE0-D3(BJ)": 8.62, "r²SCAN-D4": 8.14, "B2GP-PLYP-D3(BJ)": 9.08}, "agreement": "They agree on its sign, and span 1.10 eV (12% of ωB97M-V's).", "of_which_eV": {"spin–orbit": 0.0}}, "adiabatic_ionisation_energy": {"eV": {"ωB97M-V": 8.0, "PBE0-D3(BJ)": 7.81, "r²SCAN-D4": 7.7, "B2GP-PLYP-D3(BJ)": 8.01}, "agreement": "They agree on its sign, and span 0.31 eV (4% of ωB97M-V's).", "of_which_eV": {"zero-point": -0.05, "spin–orbit": 0.01}}, "the_ion's_relaxation_from_the_neutral's_structure_in_ωB97M-V_eV": -1.2, "the_orbital_that_is_emptied_in_ωB97M-V": {"percent_on": {"O 2p": 79, "H 1s": 14, "C 2p": 6}, "rms_radius_Å": 2.3, "without_that_electron_it_is_a": "doublet"}}, "attachment": {"notes": ["At the neutral's structure, Hf(OMe)4(thf)⁻ isn't bound in these calculations, so no vertical affinity is given.", "No form of Hf(OMe)4(thf)⁻ was found that holds its electron and lies less than 1 eV above Hf(OMe)4(thf), in ωB97X-D3(BJ) and without zero-point energy.", "With its dipole of 2.6 D in ωB97M-V, the neutral may hold an electron very weakly at its own structure, farther out than these bases reach."]}, "breaking": {"a_threshold_is": "The least energy that an electron has to bring, for two parts at rest in their lowest forms. An ion can appear later than that, since no barrier or rate of breaking is calculated, and attachment happens only at the molecule's resonances, which aren't calculated either. A negative threshold means that the step gives out energy. To break a bond into neutrals or an ion pair, an electron usually has to excite the molecule first, which can take several eV more than the energy given. Only the breaks that are listed were calculated, and another, such as one within a ligand or the loss of H2 or HX, may need less.", "breaks": [{"parts": [{"species": "Hf(OMe)3(thf)", "name": "trimethoxo(tetrahydrofuran)hafnium", "spins": {"Hf(OMe)3(thf)": "doublet", "Hf(OMe)3(thf)⁺": "singlet", "Hf(OMe)3(thf)⁻": "singlet"}, "in_ωB97M-V_eV": {"adiabatic ionisation energy": 3.85, "adiabatic electron affinity, to Hf(OMe)3(thf)⁻ (as loosely held pieces)": 0.09}, "notes": ["Hf(OMe)3(thf)⁻ has 1 stretched or broken Hf–O bond (5.04 Å). Without the long bond, its pieces are C3H9HfO3 (Hirshfeld charge -0.88) and C4H8O (Hirshfeld charge -0.12).", "In ωB97M-V a singlet form of Hf(OMe)3(thf)⁻ with the neutral's bonds lies 0.14 eV higher at 0 K, and gives an affinity of -0.05 eV."]}, {"species": "OCH3", "name": "methoxy radical", "spins": {"OCH3": "doublet", "OCH3⁺": "singlet", "OCH3⁻": "singlet"}, "in_ωB97M-V_eV": {"adiabatic ionisation energy, to OCH3⁺ (rearranged)": 7.17, "adiabatic electron affinity": 1.46}, "notes": ["OCH3⁺ has 1 stretched or broken C–H bond (1.89 Å) and 1 new O–H contact at a bonding distance (0.98 Å).", "In the search's def2-SVP, the lowest form with the neutral's bonds is a triplet 3.5 eV higher, which may not be a minimum."]}], "thresholds": [{"bond dissociation energy at 0 K": "Hf(OMe)4(thf) → Hf(OMe)3(thf) + OCH3", "eV": {"ωB97M-V": 5.11, "PBE0-D3(BJ)": 4.85, "r²SCAN-D4": 4.85, "B2GP-PLYP-D3(BJ)": 5.18}, "agreement": "They agree on its sign, and span 0.33 eV (6% of ωB97M-V's).", "of_which_eV": {"zero-point": -0.16, "spin–orbit": 0.03}}, {"dissociative ionisation": "e⁻ + Hf(OMe)4(thf) → Hf(OMe)3(thf)⁺ + OCH3 + 2 e⁻", "eV": {"ωB97M-V": 8.96, "PBE0-D3(BJ)": 8.74, "r²SCAN-D4": 8.79, "B2GP-PLYP-D3(BJ)": 8.94}, "agreement": "They agree on its sign, and span 0.22 eV (2% of ωB97M-V's).", "of_which_eV": {"zero-point": -0.11, "spin–orbit": -0.01}, "dissociation_energy_of_Hf(OMe)4(thf)⁺_into_these_in_ωB97M-V_eV": 0.96}, {"dissociative ionisation": "e⁻ + Hf(OMe)4(thf) → Hf(OMe)3(thf) + OCH3⁺ (rearranged) + 2 e⁻", "eV": {"ωB97M-V": 12.29, "PBE0-D3(BJ)": 12.21, "r²SCAN-D4": 12.29, "B2GP-PLYP-D3(BJ)": 12.35}, "agreement": "They agree on its sign, and span 0.14 eV (1% of ωB97M-V's).", "of_which_eV": {"zero-point": -0.05, "spin–orbit": 0.03}, "dissociation_energy_of_Hf(OMe)4(thf)⁺_into_these_in_ωB97M-V_eV": 4.29}, {"dissociative attachment": "e⁻ + Hf(OMe)4(thf) → Hf(OMe)3(thf)⁻ (as loosely held pieces) + OCH3", "eV": {"ωB97M-V": 5.02, "PBE0-D3(BJ)": 4.77, "r²SCAN-D4": 4.87, "B2GP-PLYP-D3(BJ)": 5.12}, "agreement": "They agree on its sign, and span 0.35 eV (7% of ωB97M-V's).", "of_which_eV": {"zero-point": -0.23, "spin–orbit": 0.04}}, {"dissociative attachment": "e⁻ + Hf(OMe)4(thf) → Hf(OMe)3(thf) + OCH3⁻", "eV": {"ωB97M-V": 3.65, "PBE0-D3(BJ)": 3.47, "r²SCAN-D4": 3.46, "B2GP-PLYP-D3(BJ)": 3.68}, "agreement": "They agree on its sign, and span 0.22 eV (6% of ωB97M-V's).", "of_which_eV": {"zero-point": -0.19, "spin–orbit": 0.03}}, {"ion pair": "e⁻ + Hf(OMe)4(thf) → Hf(OMe)3(thf)⁺ + OCH3⁻ + e⁻", "eV": {"ωB97M-V": 7.5, "PBE0-D3(BJ)": 7.37, "r²SCAN-D4": 7.4, "B2GP-PLYP-D3(BJ)": 7.44}, "agreement": "They agree on its sign, and span 0.13 eV (2% of ωB97M-V's).", "of_which_eV": {"zero-point": -0.13, "spin–orbit": -0.01}}]}, {"parts": [{"species": "Hf(OMe)4", "name": "tetramethoxohafnium", "spins": {"Hf(OMe)4": "singlet", "Hf(OMe)4⁺": "doublet", "Hf(OMe)4⁻": "doublet"}, "in_ωB97M-V_eV": {"adiabatic ionisation energy": 9.12, "adiabatic electron affinity": -0.78}}, {"species": "THF", "name": "tetrahydrofuran", "spins": {"THF": "singlet", "THF⁺": "doublet"}, "in_ωB97M-V_eV": {"adiabatic ionisation energy": 9.22}, "notes": ["No form of THF⁻ was found that holds its electron and lies less than 1 eV above THF, in ωB97X-D3(BJ) and without zero-point energy."]}], "thresholds": [{"bond dissociation energy at 0 K": "Hf(OMe)4(thf) → Hf(OMe)4 + THF", "eV": {"ωB97M-V": 0.59, "PBE0-D3(BJ)": 0.47, "r²SCAN-D4": 0.55, "B2GP-PLYP-D3(BJ)": 0.61}, "agreement": "They agree on its sign, and span 0.14 eV (24% of ωB97M-V's).", "of_which_eV": {"zero-point": -0.07, "spin–orbit": -0.02}}, {"dissociative ionisation": "e⁻ + Hf(OMe)4(thf) → Hf(OMe)4⁺ + THF + 2 e⁻", "eV": {"ωB97M-V": 9.72, "PBE0-D3(BJ)": 9.41, "r²SCAN-D4": 9.3, "B2GP-PLYP-D3(BJ)": 9.78}, "agreement": "They agree on its sign, and span 0.48 eV (5% of ωB97M-V's).", "of_which_eV": {"zero-point": -0.11, "spin–orbit": 0.0}, "dissociation_energy_of_Hf(OMe)4(thf)⁺_into_these_in_ωB97M-V_eV": 1.71}, {"dissociative ionisation": "e⁻ + Hf(OMe)4(thf) → Hf(OMe)4 + THF⁺ + 2 e⁻", "eV": {"ωB97M-V": 9.81, "PBE0-D3(BJ)": 9.53, "r²SCAN-D4": 9.47, "B2GP-PLYP-D3(BJ)": 9.93}, "agreement": "They agree on its sign, and span 0.46 eV (5% of ωB97M-V's).", "of_which_eV": {"zero-point": -0.16, "spin–orbit": -0.02}, "dissociation_energy_of_Hf(OMe)4(thf)⁺_into_these_in_ωB97M-V_eV": 1.81}, {"dissociative attachment": "e⁻ + Hf(OMe)4(thf) → Hf(OMe)4⁻ + THF", "eV": {"ωB97M-V": 1.37, "PBE0-D3(BJ)": 1.18, "r²SCAN-D4": 1.16, "B2GP-PLYP-D3(BJ)": 1.43}, "agreement": "They agree on its sign, and span 0.27 eV (20% of ωB97M-V's).", "of_which_eV": {"zero-point": -0.13, "spin–orbit": 0.05}}, {"ion pair": "e⁻ + Hf(OMe)4(thf) → Hf(OMe)4⁻ + THF⁺ + e⁻", "eV": {"ωB97M-V": 10.59, "PBE0-D3(BJ)": 10.23, "r²SCAN-D4": 10.07, "B2GP-PLYP-D3(BJ)": 10.76}, "agreement": "They agree on its sign, and span 0.69 eV (7% of ωB97M-V's).", "of_which_eV": {"zero-point": -0.23, "spin–orbit": 0.05}}]}], "notes": ["In ωB97M-V the lowest dissociative ionisation here is e⁻ + Hf(OMe)4(thf) → Hf(OMe)3(thf)⁺ + OCH3 + 2 e⁻, at 8.96 eV. It's the lowest in the other methods too.", "In ωB97M-V the lowest dissociative attachment here is e⁻ + Hf(OMe)4(thf) → Hf(OMe)4⁻ + THF, at 1.37 eV. It's the lowest in the other methods too."]}, "structures": [{"species": "Hf(OMe)4(thf)", "spin": "singlet", "in_ωB97X-D3(BJ)": {"parts": [{"part": "Hf", "count": 1, "Hirshfeld_charge_e": 0.78}, {"part": "OMe", "count": 1, "distances_Å": {"Hf–O": 1.937}, "Hirshfeld_charge_e": -0.23}, {"part": "OMe", "count": 2, "distances_Å": {"Hf–O": 1.979}, "Hirshfeld_charge_e": -0.25}, {"part": "OMe", "count": 1, "distances_Å": {"Hf–O": 1.962}, "Hirshfeld_charge_e": -0.26}, {"part": "thf", "count": 1, "distances_Å": {"Hf–O": 2.37}, "Hirshfeld_charge_e": 0.21}], "angles_degrees": {"O–Hf–O": [80, 81, 98, 99, 101, 115, 116, 121, 178]}, "zero_point_energy_eV": 7.79, "atoms_Å": "Hf 0.000 0.000 0.000; C -3.198 -0.759 -0.166; O -1.922 -0.239 0.031; H -3.158 -1.712 -0.725; H -3.826 -0.052 -0.739; H -3.700 -0.950 0.800; C -0.469 0.171 3.117; O 0.304 0.156 1.950; H -0.321 1.115 3.674; H -1.548 0.074 2.895; H -0.182 -0.662 3.786; C 1.475 -2.607 -1.290; O 0.566 -1.597 -0.988; H 1.091 -3.595 -0.973; H 2.446 -2.445 -0.784; H 1.663 -2.656 -2.380; C -0.806 2.609 -1.594; O 0.087 1.698 -1.020; H -1.859 2.349 -1.373; H -0.623 3.631 -1.212; H -0.689 2.637 -2.694; C 3.250 2.090 -1.312; C 3.066 2.559 0.148; C 2.975 1.255 0.934; O 2.345 0.339 0.019; C 2.952 0.583 -1.266; H 4.271 2.272 -1.680; H 2.547 2.606 -1.979; H 2.124 3.117 0.250; H 3.890 3.196 0.503; H 3.973 0.854 1.186; H 2.352 1.288 1.835; H 2.247 0.240 -2.034; H 3.872 -0.023 -1.325"}}, {"species": "Hf(OMe)4(thf)⁺", "spin": "doublet", "⟨S²⟩_in_ωB97M-V": 0.75, "starts_relaxed": {"by the learned potential": 39, "by DFT": 3}, "in_ωB97X-D3(BJ)": {"parts": [{"part": "Hf", "count": 1, "Hirshfeld_charge_e": 0.82, "Hirshfeld_spin": 0.0}, {"part": "OMe", "count": 1, "distances_Å": {"Hf–O": 2.274}, "Hirshfeld_charge_e": 0.28, "Hirshfeld_spin": 0.94}, {"part": "OMe", "count": 2, "distances_Å": {"Hf–O": 1.912}, "Hirshfeld_charge_e": -0.16, "Hirshfeld_spin": 0.0}, {"part": "OMe", "count": 1, "distances_Å": {"Hf–O": 1.924}, "Hirshfeld_charge_e": -0.16, "Hirshfeld_spin": 0.05}, {"part": "thf", "count": 1, "distances_Å": {"Hf–O": 2.183}, "Hirshfeld_charge_e": 0.4, "Hirshfeld_spin": 0.0}], "angles_degrees": {"O–Hf–O": [81, 89, 90, 92, 96, 116, 119, 124, 173]}, "zero_point_energy_eV": 7.74, "atoms_Å": "Hf 0.000 0.000 0.000; C -2.740 -1.584 -0.835; O -2.145 -0.751 0.082; H -2.088 -1.858 -1.678; H -3.708 -1.147 -1.149; H -3.028 -2.497 -0.262; C -0.194 0.265 3.297; O -0.011 0.167 1.905; H 0.348 1.141 3.691; H -1.264 0.382 3.534; H 0.185 -0.640 3.797; C 0.983 -2.916 -1.250; O 0.550 -1.662 -0.781; H 0.592 -3.723 -0.609; H 2.084 -2.968 -1.240; H 0.634 -3.081 -2.282; C -1.502 2.207 -1.983; O -0.803 1.267 -1.205; H -2.589 2.074 -1.858; H -1.241 3.232 -1.672; H -1.252 2.082 -3.049; C 4.003 1.575 -1.138; C 3.983 2.063 0.314; C 2.912 1.189 0.944; O 1.954 0.963 -0.142; C 2.529 1.350 -1.434; H 4.562 0.630 -1.222; H 4.452 2.300 -1.831; H 3.692 3.124 0.365; H 4.952 1.950 0.820; H 3.296 0.206 1.258; H 2.363 1.652 1.774; H 2.010 2.264 -1.760; H 2.327 0.537 -2.145"}}], "run_times": ["ωB97X-D3(BJ) relaxations of a neutral species, with its vibrations, and its single points in four functionals and with spin–orbit coupling, and its ions at that structure, its Hartree–Fock orbitals and its dipole in small fields, in PySCF, 3 runs (21 to 34 atoms): 1,127 to 4,480 s each on 16 vCPUs (AMD EPYC).", "search over the ions' shapes, conformers and spins, with the learned potential OrbMol-v2, 5 runs (5 to 34 atoms): 34 to 399 s each on 4 vCPUs (AMD EPYC).", "ωB97X-D3(BJ) relaxations of a cation, with its vibrations, and its single points in four functionals and with spin–orbit coupling, in PySCF, 3 runs (21 to 34 atoms): 1,972 to 6,793 s each on 16 vCPUs (AMD EPYC).", "ωB97X-D3(BJ) relaxations of an anion, in PySCF (34 atoms): 1,952 s on 16 vCPUs (AMD EPYC).", "search over shapes, conformers and spins, with the learned potential OrbMol-v2 (29 atoms): 213 s on 4 vCPUs (AMD EPYC).", "ωB97X-D3(BJ) relaxations of an anion, with its vibrations, and its single points in four functionals and with spin–orbit coupling, in PySCF, 3 runs (21 to 29 atoms): 1,141 to 3,502 s each on 16 vCPUs (AMD EPYC, Intel Xeon).", "ωB97X-D3(BJ) relaxations of a neutral species, with its vibrations, and its single points in four functionals and with spin–orbit coupling, and its ions at that structure, its Hartree–Fock orbitals and its dipole in small fields, in PySCF, 2 runs (5 to 13 atoms): 64 to 278 s each on 4 vCPUs (AMD EPYC).", "ωB97X-D3(BJ) relaxations of a cation, with its vibrations, and its single points in four functionals and with spin–orbit coupling, in PySCF, 2 runs (5 to 13 atoms): 71 to 252 s each on 4 vCPUs (AMD EPYC).", "ωB97X-D3(BJ) relaxations of an anion, with its vibrations, and its single points in four functionals and with spin–orbit coupling, in PySCF (5 atoms): 70 s on 4 vCPUs (AMD EPYC).", "ωB97X-D3(BJ) relaxations of an anion, in PySCF (13 atoms): 40 s on 4 vCPUs (Intel Xeon)."]}